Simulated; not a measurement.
{"formula": "Cd2Mn3O8", "space_group": "C2/m", "property": "magnetic ordering temperature, exchange couplings and magnons", "method": {"name": "r²SCAN+U (U = 1.7 eV on Mn) fit to collinear orders' energies, with a classical Monte Carlo", "program": "The DFT code and UppASD 6.0.2", "known_error": "On oxides and fluorides with a U it was mostly too low, and came within a quarter of the measured ordering temperature for 7 of 9 in our first test but only 1 of 11 in a second, where it gave 0.1 to 2 times the measured one, and it was far too high for a ferromagnetic iodide."}, "notes": ["These values belong to the calculated collinear order, which may well not be the real one, and another order would have others.", "The couplings are from the energies of collinear orders, with the relaxed crystal held. 26 runs were made, in cells of up to 26 atoms. The k-meshes have 32 to 72 points.", "The Curie–Weiss temperature is much rougher than an ordering temperature, and can have the wrong sign where couplings compete.", "A coupling's neighbours are the number of such pairs that an atom of its first site has, on average.", "With the same couplings, quantum spins S would have mean-field and Curie–Weiss temperatures (S + 1)/S times as large as these classical ones.", "With a U the couplings and magnons may still be too strong. Classical spins order too low, which can hide that in the temperature.", "An element's sites are numbered as they come in the structure.", "The remaining notes are on the crystal's structure and ground state.", "In our tests on oxides, the gap in r²SCAN with a U missed measured ones by 0.5 eV on average, and was about as often too wide as too narrow.", "r²SCAN+U can choose the wrong magnetic order, or give one to a crystal that really has none."], "caution": "The crystal's structure or ground state is in some doubt; see the notes after the results.", "structure": {"cell": {"a": 10.789, "b": 5.817, "c": 4.944, "beta": 109.08}, "sites": [["Cd", "4i", 0.2789, 0, 0.8394], ["Mn", "2a", 0, 0, 0], ["Mn", "4h", 0, 0.2585, 0.5], ["O", "4i", 0.0973, 0, 0.4013], ["O", "4i", 0.3966, 0, 0.5483], ["O", "8j", 0.1027, 0.2225, 0.8891]], "relaxed_in": "r²SCAN+U (U = 1.7 eV on Mn)", "starting_structure": "a measured one from the Crystallography Open Database"}, "values": {"curie_temperature_K": 47, "mean_field_temperature_K": 96, "curie_weiss_temperature_K": 94, "model_keeps_the_order": true, "magnon_bandwidth_meV": 28, "spin_wave_stiffness_meV_Å2": 14, "exchange_stiffness_pJ_per_m": 0.35, "mean_spins_with_what_they_induce_μB": {"Mn1": 3.0, "Mn2": 3.0}, "chief_couplings": [{"pair": "Mn2–Mn2", "distance_Å": 2.81, "neighbours": 1, "J_meV": 6.9}, {"pair": "Mn2–Mn2", "distance_Å": 3.01, "neighbours": 1, "J_meV": 8.6}, {"pair": "Mn2–Mn2", "distance_Å": 4.94, "neighbours": 2, "J_meV": -0.38}, {"pair": "Mn2–Mn2", "distance_Å": 5.4, "neighbours": 2, "J_meV": -0.2}, {"pair": "Mn2–Mn2", "distance_Å": 5.69, "neighbours": 2, "J_meV": -1.0}, {"pair": "Mn2–Mn2", "distance_Å": 5.79, "neighbours": 2, "J_meV": -0.3}, {"pair": "Mn2–Mn2", "distance_Å": 5.82, "neighbours": 2, "J_meV": -1.2}, {"pair": "Mn2–Mn2", "distance_Å": 6.01, "neighbours": 2, "J_meV": 0.05}, {"pair": "Mn2–Mn2", "distance_Å": 6.13, "neighbours": 4, "J_meV": 0.13}, {"pair": "Mn1–Mn2", "distance_Å": 2.89, "neighbours": 4, "J_meV": 4.6}, {"pair": "Mn1–Mn2", "distance_Å": 4.97, "neighbours": 4, "J_meV": 1.1}, {"pair": "Mn1–Mn2", "distance_Å": 5.34, "neighbours": 4, "J_meV": -0.04}, {"pair": "Mn1–Mn1", "distance_Å": 4.94, "neighbours": 2, "J_meV": 3.6}, {"pair": "Mn1–Mn1", "distance_Å": 5.82, "neighbours": 2, "J_meV": -0.18}, {"pair": "Mn1–Mn1", "distance_Å": 6.13, "neighbours": 4, "J_meV": 0.21}]}, "measured": ["The measured Néel temperature is about 10 K (quoted by Ashwin Kishore et al., arXiv:1606.06603, 2016)."], "ground_state": {"method": "r²SCAN+U", "program": "dft", "energy_above_hull_meV_per_atom": 0, "magnetic_order": "ferromagnetic", "kind_of_order_is_decided_in_this_method": false}, "notes_on_the_results": {"notes": ["They are fitted to E = −Σ J e·e over pairs of unit vectors, so a positive J favours parallel spins. There are 16 couplings, out to 6.7 Å, which take in those of longer bonds. Of the couplings, 1 is too small to tell from none, and taken as none. The fit misses the energies by 0.03 meV per spin, where those energies span 21 meV per spin.", "All of one atom's couplings add up to: Mn1 +30.3, Mn2 +21.3 meV.", "In the model this order is stable against every small turn, so no spiral, canting or other order lies lower.", "The magnons are from linear spin-wave theory without anisotropy. Their stiffness is the geometric mean of three principal values that run from 2.9 to 33 meV Å².", "The remaining notes are on the crystal's structure and ground state.", "The magnetic order is undecided, since the lowest states are too close to rank with confidence.", "The gap depends on the order: in r²SCAN+U and on the same k-points, another state, with opposed spins and no net moment, has a gap that is 0.27 eV wider."]}, "run_times": {"this_property": ["r²SCAN+U single point, 10 runs (spin-polarised): from 12 s (13 atoms, 72 k-points) to 58 s (26 atoms, 32 k-points) on 4 vCPUs (AMD EPYC), summing to 6.0 min.", "r²SCAN+U single point, 16 runs (26 atoms, spin-polarised): from 8 s (36 k-points) to 19 s (32 k-points) on 16 vCPUs, summing to 3.6 min.", "UppASD, classical Heisenberg Monte Carlo temperature scan with the model's ground state and spin waves (3 spins and 34 couplings per cell, supercells of some thousands of spins): 23 s on 16 vCPUs (AMD EPYC).", "Together these used 88 vCPU-minutes."]}}